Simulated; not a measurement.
{"formula": "C20H13N3S", "space_group": "P-1", "property": "Bader charges", "method": {"name": "r²SCAN+rVV10, with Bader's analysis of the density", "program": "our DFT code", "known_error": "In our tests on over 100 crystals, our DFT code's and VASP's mean charges of an element differed by 0.01 e in the median, and by about 0.3 e at most, in perchlorates, where our DFT code's match a calculation with all the electrons."}, "notes": ["Sites are numbered by element in the order of the structure's list, and are given only where an element's atoms differ by 0.05 e or more.", "A Bader charge is not an oxidation state: in a salt it's usually smaller, and in an alloy it also counts how the atoms share the space.", "Our own script averages the atoms' charges, and gives any maximum of the density on a bond between two like atoms of a non-metal or metalloid to those atoms.", "The remaining notes are on the crystal's structure and ground state.", "In a crystal of molecules, the gap in r²SCAN+rVV10 was typically 35 to 45% narrower than by G₀W₀ in our tests."], "values": {"mean_charges_e": {"C": 0.14, "H": 0.07, "N": -1.29, "S": 0.18}, "charges_of_unlike_sites_e": {"C1": -0.04, "C2": -0.03, "C3": -0.04, "C4": -0.03, "C5": -0.03, "C6": -0.02, "C7": -0.01, "C8": -0.01, "C9": -0.01, "C10": 0.01, "C11": 0.34, "C12": -0.23, "C13": -0.01, "C14": 0.02, "C15": 1.6, "C16": 0.36, "C17": 0.57, "C18": -0.18, "C19": 0.56, "C20": -0.02, "H1": 0.05, "H2": 0.07, "H3": 0.05, "H4": 0.04, "H5": 0.03, "H6": 0.08, "H7": 0.07, "H8": 0.04, "H9": 0.09, "H10": 0.08, "H11": 0.08, "H12": 0.06, "H13": 0.11, "N1": -1.32, "N2": -1.27, "N3": -1.27}, "mean_basin_volumes_Å3": {"C": 10.7, "H": 6.7, "N": 13.4, "S": 26.9}}, "structure": {"cell": {"a": 8.006, "b": 9.76, "c": 10.168, "alpha": 75.33, "beta": 79.49, "gamma": 84.21}, "sites": [["C", "2i", -0.0013, 0.1452, 0.2965], ["C", "2i", 0.0119, 0.5291, 0.1827], ["C", "2i", 0.0281, 0.1843, 0.1522], ["C", "2i", 0.0272, 0.6742, 0.3406], ["C", "2i", 0.0627, 0.4121, 0.7066], ["C", "2i", 0.0646, 0.8704, 0.9229], ["C", "2i", 0.1223, 0.9503, 0.6307], ["C", "2i", 0.1772, 0.5562, 0.1175], ["C", "2i", 0.1878, 0.9663, 0.8522], ["C", "2i", 0.1943, 0.7045, 0.2761], ["C", "2i", 0.2154, 0.0052, 0.7064], ["C", "2i", 0.2669, 0.6446, 0.1639], ["C", "2i", 0.301, 0.042, 0.8967], ["C", "2i", 0.3086, 0.7907, 0.3062], ["C", "2i", 0.3872, 0.1829, 0.5283], ["C", "2i", 0.393, 0.1242, 0.7819], ["C", "2i", 0.4363, 0.1907, 0.3008], ["C", "2i", 0.4625, 0.7968, 0.2218], ["C", "2i", 0.4826, 0.3864, 0.3833], ["C", "2i", 0.4937, 0.3259, 0.2721], ["H", "2i", 0.0295, 0.2818, 0.5726], ["H", "2i", 0.0409, 0.8414, 0.0344], ["H", "2i", 0.0598, 0.5401, 0.8513], ["H", "2i", 0.0717, 0.1911, 0.3528], ["H", "2i", 0.1246, 0.2584, 0.0986], ["H", "2i", 0.1445, 0.9801, 0.5196], ["H", "2i", 0.192, 0.4345, 0.6568], ["H", "2i", 0.2344, 0.5102, 0.0321], ["H", "2i", 0.2781, 0.8467, 0.3877], ["H", "2i", 0.3196, 0.0316, 1.0014], ["H", "2i", 0.433, 0.1381, 0.219], ["H", "2i", 0.4601, 0.6168, 0.832], ["H", "2i", 0.4846, 0.5049, 0.63], ["N", "2i", 0.3404, 0.1043, 0.6639], ["N", "2i", 0.3832, 0.1174, 0.429], ["N", "2i", 0.4278, 0.316, 0.5122], ["S", "2i", 0.4726, 0.6972, 0.0997]], "relaxed_in": "r²SCAN+rVV10", "starting_structure": "a measured one from the Crystallography Open Database"}, "ground_state": {"method": "r²SCAN+rVV10", "program": "our DFT code", "energy_above_hull_meV_per_atom": 224, "magnetic_order": "none"}, "notes_on_the_results": {"notes": ["The basins leave out 2% of the cell, where the density is under 0.001 electrons per bohr³.", "The remaining notes are on the crystal's structure and ground state.", "Its volume ends 6% smaller than in the measured structure from which it began. The calculation leaves out thermal and zero-point expansion."]}, "run_times": {"this_property": ["Our DFT code, r²SCAN+rVV10 single point with Bader charges (74 atoms, 60 k-points): 47 s on 16 vCPUs (AMD EPYC)."]}}